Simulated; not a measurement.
{"formula": "RbAmO2", "space_group": "P6_3/mmc", "property": "magnetic ground state among collinear orders", "method": {"name": "r²SCAN", "program": "dft", "known_error": "On compounds of Ce, Yb and the actinides in our tests, it told rightly whether a magnet has a net moment or is an antiferromagnet in 29 of 41, and gave moments to 30 of 43 that have no magnetic order."}, "notes": ["The moments are spins alone, and a site's is that within a sphere whose radius is about 0.4 of its atom's shortest bond.", "The values with spin–orbit coupling rest on a further run, with no atom moved and the spins started along c. All the others leave it out.", "The polarisation is averaged over about 0.1 eV.", "Nearly all the compounds of Am from which the hull is built are copies of like elements' compounds, so a missing competing phase is likelier than usual.", "A partly filled 5f shell has several states in r²SCAN, and a calculation can end in one that is up to 0.1 eV per atom above the lowest, with another gap and another ranking of the magnetic orders. In our tests against measurement, r²SCAN bound trivalent americium too weakly, by about 0.8 eV for each Am atom, and tetravalent by 0.4. So it can make americium divalent where it really isn't.", "The moments on americium are the spins alone, without the orbital moment. In trivalent americium, the usual kind, the orbital moment cancels the spin, so americium may really have no moment.", "r²SCAN can give a metal moments that are too large, or that the real one lacks, and can choose the wrong order."], "caution": "Some of these results are doubtful; see the notes after them.", "structure": {"cell": {"a": 3.627, "c": 12.93}, "sites": [["Rb", "2c", "1/3", "2/3", 0.25], ["Am", "2a", 0, 0, 0], ["O", "4f", "1/3", "2/3", 0.5888]], "relaxed_in": "r²SCAN", "starting_structure": "a guess, made by putting other elements into another crystal's structure, with its cell estimated from like compounds, by learned potentials and a fit to DFT's volumes"}, "values": {"magnetic_order": "ferromagnetic", "kind_of_order_is_decided_in_this_method": false, "net_moment_μB_per_formula_unit": 6.0, "magnetisation_T": 0.95, "site_moments_μB": {"Am": 5.47, "O": -0.06}, "spin_polarisation_at_fermi_level_percent": 100, "whole_band_gap_of_the_insulating_spin_eV": 4.27, "with_spin_orbit": {"sizes_of_spin_moments_μB": {"Am": 5.27}, "net_spin_moment_μB_per_formula_unit": 5.83}, "without_it_on_the_same_k_points": {"sizes_of_spin_moments_μB": {"Am": 5.47}, "net_spin_moment_μB_per_formula_unit": 6.0}, "list_of_orders": [{"order": "parallel spins", "energy_meV_per_magnetic_atom": 0}, {"order": "spins opposed in none of the Am–Am pairs at 3.63 Å and half at 6.46 Å", "energy_meV_per_magnetic_atom": 0.1}, {"order": "spins opposed in none of the Am–Am pairs at 3.63 Å and all at 6.46 Å", "energy_meV_per_magnetic_atom": 0.3}, {"order": "spins opposed in 2/3 of the Am–Am pairs at 3.63 Å and all at 6.46 Å", "energy_meV_per_magnetic_atom": 11.8}]}, "ground_state": {"method": "r²SCAN", "program": "dft", "energy_above_hull_meV_per_atom": 0}, "notes_on_the_results": {"notes": ["By their coarse meshes of k-points, the list's energies can be several meV off.", "The magnetic order is undecided, since the lowest states are too close to rank with confidence. One of them has opposed spins and no net moment, and the values are for another.", "This is the lowest state found from eight collinear starts. The list's distances and energies, per Am, are from rougher runs with fewer k-points, on the structure relaxed from parallel spins. With the full k-points, and relaxed only where that promised a gain, the best other state of short period (spins opposed in none of the pairs at 3.63 Å and all at 6.46 Å) lies 0.3 meV per Am higher. An order that turns over less often, as with two layers up and two down, or unevenly, as with one spin in four, lies closer to parallel spins, at +0.1 meV per Am with the full k-points, but isn't counted as the best other state. The list leaves out further states, from +11.8 up.", "It is a half-metal, with its gap in the minority spin. r²SCAN puts the filled 5f levels of americium too high and the empty ones too low, which can close a gap, and then makes its magnetic order and spin polarisation unreliable. Such salts are usually insulators, so the real crystal may well have a gap.", "Spin–orbit coupling takes the ground state's density of states at the Fermi level from 0.14 to 0.39 per eV per atom."]}}